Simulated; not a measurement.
{"material": "amorphous SiO₂/largely crystalline HfO₂ with an oxide layer of Pr, at 3.6×10¹⁴ cations/cm²", "family": "thinner and thicker dipole layers between amorphous silica and largely crystalline hafnia", "design": {"dopant": "Pr", "codopant": null, "share": 50, "cations": 4}, "added_cations_1e14_per_cm2": {"Pr": 3.63}, "method": "Learned potentials made this structure. NEP89 quenched the two films, and PET-MAD relaxed them, and then, with every mass set to 25 u, melted the middle of the stack at 5000 K, held it at 3200 K for 4.5 ps, cooled it to 1400 K in 9 ps and then to 100 K, and relaxed it. r²SCAN in our DFT code at 500 eV (PAW, Γ point, dipole correction) then relaxed it for up to 12 steps, towards 0.12 eV/Å. Atoms tagged 0 stayed where the potentials put them, and those tagged 2 moved as one body. The undoped stacks' and crystalline oxides' values were calculated beforehand in our DFT code, with the same PAW files. A threshold shift is the vacuum step of a blank, which is the same stack with a layer of HfO₂, less this stack's. The learned potential is poor for open 4f shells, so it melted La in place of Pr, and only the DFT relaxation tells the two apart. There Pr is trivalent, with its 4f electrons held in the core, so their levels are left out of the gap. The blank's layer has as many cations as this one. What HSE06 adds to the blank is taken from a blank with eight. No cell was tested for whether bonds still join the silica to the hafnia.", "check_against_measurements": "At this dose the method failed its check. With La, Al and Y, mean shifts from the blank were 0.165 V off, where predicting no shift gives 0.166, though the three came out in the measured order. From the stack with no layer, which wasn't the check's zero, they were 0.05 V off. The measured values were interpolated or scaled from other doses, and the other elements and quantities are unchecked at this one. No measured shift was compared for Pr.", "limits": "There is no silicon channel, gate metal or fixed charge, and the layer was put at the interface by hand. The potentials have no explicit long-range electrostatics. PET-MAD's energies favour large dipoles more than r²SCAN's do, so it probably exaggerates differences between layers. The slab's free faces can set its gap. The melt's height is fixed by an assumed volume for each oxide, which the added thickness mostly repeats.", "note": "This is one small glass. Its step scatters from glass to glass by 0.6 to 1.2 V, depending on the layer, so only the mean of many is a prediction. A state's shares are as our DFT code divides it among the atoms, and another division would give other shares.", "caution": "Some of these results are doubtful; see the notes after them.", "zero_of_the_shifts": "The blank only adds HfO₂ to HfO₂, which should shift nothing, yet its vacuum step lies 0.21 ± 0.05 V from that of the stack with no layer, for an unknown cause. So the zero of these shifts is unsure by about that much, and those from the blank were mostly more negative than the measured ones.", "threshold_shift_of_all_cells_V": {"mean": -0.309, "standard_error": 0.072, "cells": 127, "mean_from_the_stack_with_no_layer": -0.095}, "r2SCAN": {"vacuum_step_hafnia_less_silica_eV": -0.965, "slab_gap_eV": 4.298, "highest_filled_state_shares": {"Si": 0.03, "O": 0.95, "Hf": 0.02, "Pr": 0.0}, "lowest_empty_state_shares": {"Si": 0.0, "O": 0.39, "Hf": 0.6, "Pr": 0.0}, "threshold_shift_V": -0.778, "largest_force_left_eV_per_angstrom": 0.058, "dopants": {"Pr": {"effective_coordination_number": 4.89, "oxygen_bond_angstrom": 2.381, "share_of_its_oxygens_on_Si": 0.68, "share_of_its_oxygens_on_Hf": 0.45}}, "Si_O_Si_bridges": 39, "oxygens_on_one_Si": 18, "O_O_bonds": 0}, "structure_from_the_learned_potentials": {"cell_angstrom": [10.5, 10.5, 28.0], "elements": "Si O O O O O O Si O Si O O Si O Si Si O O O O O O O Si O Si Si Si O Si O O Si O Si O O O Si Si O O O O O O Si Si O O O O O O Si Si O O O O O Si Si O O O O Si O Si O Si O Hf Hf O Hf Hf Hf O O Hf Hf O O Hf Hf O Hf O O O O O O O Hf O Hf Hf O O O Hf O O O O O O Hf O O Hf O O O Hf O O O Hf O O O Hf O Hf O O O O O O O Hf Hf O Hf Hf O O O O Pr O O Pr Pr O O O O Pr", "tags": "0001010101010001011001101010100111000001011010011110001100101100101111101222212122212212112121222111122122112211111112222221122111212121122121111111111111", "positions_angstrom": [[4.192, 7.309, 6.215], [10.113, 2.678, 6.891], [5.676, 0.878, 5.093], [6.93, 7.481, 12.04], [7.445, 2.252, 6.598], [4.357, 7.459, 12.292], [2.158, 2.069, 6.369], [5.628, 8.366, 11.759], [2.629, 6.923, 5.987], [1.835, 1.014, 15.741], [1.363, 6.406, 8.315], [2.532, 7.165, 10.45], [7.486, 5.762, 8.549], [6.693, 7.176, 8.436], [5.198, 10.013, 5.912], [8.334, 0.312, 9.766], [8.448, 8.192, 6.348], [7.461, 5.051, 9.983], [1.177, 9.567, 11.888], [10.499, 6.681, 5.948], [5.989, 3.708, 5.225], [1.835, 2.68, 15.787], [0.855, 8.922, 9.343], [3.377, 1.341, 7.165], [0.886, 1.144, 10.163], [1.363, 6.176, 6.687], [2.381, 3.797, 11.847], [5.959, 2.256, 5.975], [5.695, 9.823, 12.447], [1.162, 3.162, 7.051], [6.44, 9.789, 6.933], [9.353, 5.225, 12.456], [1.135, 7.333, 9.645], [9.466, 10.268, 10.785], [8.837, 1.728, 7.195], [5.156, 6.067, 5.855], [8.263, 9.516, 8.751], [6.666, 4.734, 7.595], [5.213, 7.354, 9.053], [5.951, 5.83, 15.91], [4.788, 8.552, 5.308], [6.011, 1.928, 12.884], [4.783, 6.051, 9.972], [4.737, 2.256, 7.075], [7.103, 0.824, 10.75], [1.644, 3.34, 8.606], [6.424, 5.077, 6.001], [6.788, 0.545, 12.409], [5.71, 2.058, 17.659], [7.278, 2.84, 15.236], [3.452, 0.832, 16.11], [8.926, 6.031, 7.866], [8.643, 1.626, 8.803], [3.774, 10.405, 6.581], [6.178, 3.134, 14.069], [0.292, 5.689, 11.912], [4.245, 7.67, 7.812], [7.83, 5.786, 5.5], [5.311, 8.555, 10.148], [1.404, 4.589, 6.364], [4.566, 6.311, 15.27], [0.594, 10.063, 10.523], [8.938, 6.659, 6.355], [8.978, 0.225, 6.583], [3.004, 2.716, 10.757], [2.813, 1.052, 8.662], [0.02, 6.766, 10.678], [2.038, 2.096, 9.594], [3.617, 4.948, 11.841], [3.71, 6.445, 11.214], [8.084, 0.302, 13.246], [8.029, 9.513, 7.141], [7.85, 9.644, 19.268], [9.529, 1.538, 22.481], [4.282, 9.372, 21.38], [0.783, 7.933, 22.904], [6.03, 1.536, 22.481], [1.035, 2.986, 17.766], [9.529, 6.788, 22.48], [4.318, 10.075, 19.095], [2.531, 8.255, 21.087], [7.779, 9.374, 21.383], [2.531, 6.784, 22.477], [4.25, 7.0, 18.585], [0.777, 5.492, 22.846], [0.78, 4.121, 21.378], [9.501, 5.537, 18.746], [7.775, 5.494, 22.853], [2.374, 0.311, 18.783], [0.715, 9.528, 19.286], [7.781, 2.687, 22.907], [9.538, 9.409, 17.252], [6.031, 3.007, 21.092], [0.564, 1.716, 19.311], [7.782, 7.936, 22.907], [4.28, 7.933, 22.906], [7.779, 4.124, 21.381], [7.747, 6.879, 19.141], [7.954, 6.303, 13.295], [6.173, 0.364, 18.679], [9.458, 6.867, 17.232], [2.53, 3.004, 21.086], [4.278, 2.684, 22.905], [7.899, 8.237, 17.678], [7.776, 0.245, 22.856], [9.518, 0.285, 20.896], [9.587, 3.855, 17.34], [9.009, 7.677, 14.062], [0.783, 2.683, 22.905], [2.526, 0.28, 20.895], [2.623, 5.763, 18.692], [2.061, 6.833, 16.778], [2.928, 2.168, 18.364], [4.039, 2.731, 16.728], [2.722, 4.377, 17.199], [2.324, 9.315, 17.41], [1.245, 0.075, 14.643], [0.781, 9.371, 21.379], [9.529, 8.259, 21.092], [6.026, 0.284, 20.895], [0.777, 0.242, 22.848], [4.28, 4.122, 21.378], [2.527, 5.53, 20.894], [5.866, 4.588, 17.03], [4.756, 3.354, 14.862], [6.031, 6.785, 22.48], [6.024, 5.533, 20.894], [5.901, 5.778, 18.846], [8.095, 1.497, 18.176], [0.788, 6.834, 19.09], [4.281, 0.242, 22.851], [7.654, 4.335, 19.051], [6.031, 8.258, 21.092], [4.321, 4.534, 19.315], [9.518, 5.534, 20.894], [7.591, 3.171, 17.213], [9.682, 0.367, 18.75], [9.53, 3.009, 21.092], [2.53, 1.535, 22.478], [0.697, 8.095, 17.597], [4.28, 5.491, 22.85], [6.336, 7.014, 16.997], [7.25, 5.63, 15.042], [0.835, 4.412, 19.215], [4.21, 8.457, 16.621], [0.853, 0.918, 17.123], [2.226, 3.353, 13.327], [5.941, 3.762, 10.874], [2.472, 5.138, 14.774], [6.485, 4.337, 12.955], [1.278, 6.197, 13.085], [6.343, 9.584, 17.19], [1.058, 4.422, 11.16], [10.022, 9.6, 13.47]]}, "structure_after_r2SCAN": {"cell_angstrom": [10.5, 10.5, 28.0], "elements": "Si O O O O O O Si O Si O O Si O Si Si O O O O O O O Si O Si Si Si O Si O O Si O Si O O O Si Si O O O O O O Si Si O O O O O O Si Si O O O O O Si Si O O O O Si O Si O Si O Hf Hf O Hf Hf Hf O O Hf Hf O O Hf Hf O Hf O O O O O O O Hf O Hf Hf O O O Hf O O O O O O Hf O O Hf O O O Hf O O O Hf O O O Hf O Hf O O O O O O O Hf Hf O Hf Hf O O O O Pr O O Pr Pr O O O O Pr", "tags": "0001010101010001011001101010100111000001011010011110001100101100101111101222212122212212112121222111122122112211111112222221122111212121122121111111111111", "positions_angstrom": [[4.192, 7.309, 6.215], [10.113, 2.678, 6.891], [5.676, 0.878, 5.093], [6.926, 7.568, 12.01], [7.445, 2.252, 6.598], [4.356, 7.473, 12.264], [2.158, 2.069, 6.369], [5.6, 8.413, 11.724], [2.629, 6.923, 5.987], [1.708, 1.124, 15.696], [1.363, 6.406, 8.315], [2.516, 7.198, 10.438], [7.486, 5.762, 8.549], [6.693, 7.176, 8.436], [5.198, 10.013, 5.912], [8.318, 0.319, 9.763], [8.448, 8.192, 6.348], [7.447, 5.06, 9.982], [1.157, 9.548, 11.864], [10.499, 6.681, 5.948], [5.989, 3.708, 5.225], [1.698, 2.791, 15.749], [0.823, 8.928, 9.316], [3.377, 1.341, 7.165], [0.876, 1.139, 10.145], [1.363, 6.176, 6.687], [2.353, 3.807, 11.832], [5.959, 2.256, 5.975], [5.612, 9.886, 12.388], [1.162, 3.162, 7.051], [6.44, 9.789, 6.933], [9.329, 5.235, 12.445], [1.116, 7.344, 9.635], [9.45, 10.284, 10.791], [8.837, 1.728, 7.195], [5.156, 6.067, 5.855], [8.263, 9.516, 8.751], [6.666, 4.734, 7.595], [5.213, 7.354, 9.053], [5.847, 5.947, 15.871], [4.788, 8.552, 5.308], [5.961, 1.998, 12.838], [4.761, 6.058, 9.968], [4.737, 2.256, 7.075], [7.074, 0.831, 10.725], [1.644, 3.34, 8.606], [6.424, 5.077, 6.001], [6.721, 0.595, 12.374], [5.584, 2.161, 17.64], [7.18, 2.918, 15.21], [3.32, 0.94, 16.081], [8.926, 6.031, 7.866], [8.643, 1.626, 8.803], [3.774, 10.405, 6.581], [6.085, 3.204, 14.041], [0.264, 5.688, 11.885], [4.245, 7.67, 7.812], [7.83, 5.786, 5.5], [5.284, 8.578, 10.116], [1.404, 4.589, 6.364], [4.44, 6.426, 15.27], [0.578, 10.059, 10.506], [8.938, 6.659, 6.355], [8.978, 0.225, 6.583], [2.995, 2.725, 10.747], [2.813, 1.052, 8.662], [-0.001, 6.762, 10.65], [2.029, 2.094, 9.592], [3.59, 4.961, 11.815], [3.678, 6.466, 11.205], [7.991, 0.325, 13.24], [8.029, 9.513, 7.141], [7.712, 9.744, 19.225], [9.394, 1.652, 22.437], [4.146, 9.486, 21.336], [0.648, 8.047, 22.86], [5.895, 1.65, 22.438], [0.901, 3.086, 17.721], [9.394, 6.902, 22.436], [4.182, 10.169, 19.044], [2.396, 8.369, 21.044], [7.644, 9.488, 21.339], [2.396, 6.898, 22.433], [4.12, 7.098, 18.58], [0.642, 5.606, 22.803], [0.645, 4.235, 21.334], [9.375, 5.643, 18.703], [7.64, 5.608, 22.809], [2.238, 0.414, 18.737], [0.578, 9.629, 19.237], [7.646, 2.801, 22.863], [9.401, 9.508, 17.214], [5.896, 3.121, 21.048], [0.428, 1.822, 19.261], [7.646, 8.05, 22.864], [4.144, 8.047, 22.862], [7.644, 4.238, 21.337], [7.629, 6.981, 19.109], [7.944, 6.366, 13.252], [6.043, 0.459, 18.634], [9.324, 6.956, 17.19], [2.395, 3.118, 21.042], [4.143, 2.798, 22.862], [7.767, 8.34, 17.649], [7.64, 0.359, 22.812], [9.383, 0.399, 20.852], [9.452, 3.962, 17.317], [9.052, 7.701, 13.994], [0.648, 2.797, 22.861], [2.391, 0.394, 20.851], [2.487, 5.858, 18.646], [1.95, 6.924, 16.756], [2.792, 2.27, 18.325], [3.924, 2.828, 16.719], [2.615, 4.478, 17.148], [2.166, 9.428, 17.354], [1.105, 0.185, 14.608], [0.646, 9.485, 21.335], [9.394, 8.373, 21.048], [5.89, 0.398, 20.852], [0.642, 0.356, 22.804], [4.145, 4.236, 21.335], [2.392, 5.644, 20.85], [5.765, 4.691, 16.974], [4.659, 3.436, 14.824], [5.895, 6.899, 22.436], [5.889, 5.647, 20.85], [5.78, 5.865, 18.808], [7.955, 1.582, 18.134], [0.654, 6.944, 19.047], [4.146, 0.356, 22.807], [7.513, 4.433, 19.016], [5.896, 8.372, 21.048], [4.197, 4.629, 19.26], [9.383, 5.648, 20.851], [7.471, 3.262, 17.191], [9.549, 0.468, 18.705], [9.395, 3.123, 21.048], [2.395, 1.649, 22.435], [0.564, 8.189, 17.542], [4.145, 5.605, 22.806], [6.204, 7.112, 16.981], [7.144, 5.797, 14.993], [0.721, 4.517, 19.168], [4.084, 8.51, 16.679], [0.726, 1.027, 17.078], [2.204, 3.352, 13.304], [5.843, 3.834, 10.888], [2.425, 5.162, 14.751], [6.421, 4.415, 12.957], [1.277, 6.192, 13.034], [6.19, 9.674, 17.154], [1.034, 4.422, 11.131], [9.962, 9.683, 13.405]]}, "notes_on_the_results": {"known_limit": "Where our DFT code holds a lanthanide's 4f shell in the core, it uses pslibrary's PAW files with an added f projector. That projector was set by agreement with VASP, so a repeat in VASP isn't wholly independent. "}, "run_times": ["melt and quench of 2 cells with the learned potential PET-MAD, 64 runs (154 atoms): 2,975 to 7,373 s each on 4 vCPUs (AMD EPYC, Intel Xeon).", "r²SCAN relaxation in our DFT code, 128 runs (154 atoms): 126 to 710 s each on 16 vCPUs (AMD EPYC, Intel Xeon).", "HSE06 single point in our DFT code, 4 runs (154 atoms): 412 to 942 s each on 16 vCPUs (AMD EPYC, Intel Xeon)."]}